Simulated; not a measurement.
{"formula": "Na4Sc3NpS8", "space_group": "R-3m", "property": "relaxed structure and formation energy", "method": {"name": "r²SCAN", "program": "dft", "known_error": "On compounds of Pa to Cm in our tests, with or without rVV10, it missed over 50 measured formation enthalpies by 0.07 to 0.08 eV per atom and 147 volumes by 2.2% on average."}, "notes": ["A learned potential took the relaxation's first steps, and DFT finished it. No distortion of lower symmetry was looked for, except any that an order of spins or orbitals brings, so the crystal may be unstable against one.", "The values with spin–orbit coupling rest on a further run, with no atom moved and the spins started along c. All the others leave it out. With Pa to Cm we haven't tested the coupling's effect on the formation energy against measurement, and it can differ much between functionals and between programs.", "The hull is built from a list of measured and predicted phases of these elements, in the same method. Most of those were relaxed by a learned potential and then loosely by DFT, which in a few left the potential's cell as it was.", "In our tests the cohesive energies of 22 transition metals missed by 0.4 eV per atom on average, and a compound carries its elements' errors in proportion.", "In our tests the cohesive energies of Th to Cm missed by up to 1 eV per atom.", "A label such as Na1 counts that element's sites, in the structure's order.", "The formation energy is relative to bcc Na, hcp Sc (ferromagnetic in r²SCAN, unlike the real metal; the moments lower that metal by about 40 meV per Sc atom), α-Np and orthorhombic S₈.", "Our list of phases has no other structure of this formula, so none was compared.", "A partly filled 5f shell has several states in r²SCAN, and a calculation can end in one that is up to 0.1 eV per atom above the lowest, with another gap and another ranking of the magnetic orders.", "The moments on neptunium are the spins alone, without the orbital moment, which opposes the spin and is usually as large or larger. The real moments on neptunium, and their order, may be quite different, or they may vanish.", "Neptunium has no stable isotope, so this crystal is radioactive.", "Whether the band gap is direct is left open, since the calculated cell, of 32 atoms, is nearly 8 copies of a smaller one, whose bands it folds together. r²SCAN puts the filled 5f levels of neptunium too high and the empty ones too low, so the real gap may be much wider than r²SCAN's.", "With spin–orbit coupling a gap in r²SCAN is usually too narrow, so it needn't be nearer the real one than the gap without.", "r²SCAN can choose the wrong magnetic order, or give one to a crystal that really has none."], "caution": "Some of these results are doubtful; see the notes after them.", "values": {"formation_energy_eV_per_atom": -1.976, "energy_above_hull_meV_per_atom": 20, "cohesive_energy_eV_per_atom": 4.75, "band_gap_eV": 0.55, "density_g_per_cm3": 3.54, "volume_Å3_per_atom": 21.11, "magnetic_order": "antiferromagnetic", "kind_of_order_is_decided_in_this_method": false, "net_moment_μB_per_formula_unit": 0.0, "formation_energy_with_spin_orbit_eV_per_atom": -1.966, "band_gap_with_spin_orbit_eV": 0.38, "dimensions_of_bonding": 3, "is_polar": false, "nearest_neighbours_Å": {"Sc–S": 2.62, "Np–S": 2.75, "Na–S": 2.8}, "neighbours": {"Na1": "6 S at 2.80 Å [NaS₆ octahedron, angles 82 to 98°]", "Na2": "6 S (2 at 2.90 and 4 at 2.92 Å) [NaS₆ octahedron, angles 83 to 97°]", "Sc": "6 S (4 at 2.62 and 2 at 2.64 Å) [ScS₆ octahedron, angles 86 to 94°]", "Np": "6 S at 2.75 Å [NpS₆ octahedron, angles 86 to 94°]", "S1": "3 Sc at 2.64 Å and 3 Na at 2.90 Å", "S2": "2 Sc at 2.62 Å, 1 Np at 2.75 Å and 3 Na (1 at 2.80 and 2 at 2.92 Å)"}, "shortest_distances_of_other_pairs_Å": {"Na–Na": 3.85, "Sc–Sc": 3.85, "Sc–Np": 3.85, "Na–Sc": 3.97, "Na–Np": 3.97}, "lowest_mixture_of_other_formulas": [{"formula": "NaScS2", "space_group": "R-3m", "share_of_atoms": 0.75, "formation_energy_eV_per_atom": -2.018, "structure_is_from": "the Materials Project"}, {"formula": "NaNpS2", "space_group": "R-3m", "share_of_atoms": 0.25, "formation_energy_eV_per_atom": -1.927, "structure_is_from": "OQMD"}], "energy_above_that_mixture_meV_per_atom": 20}, "structure": {"cell": {"a": 7.701, "c": 19.728}, "sites": [["Na", "3a", 0, 0, 0], ["Na", "9e", 0.5, 0, 0], ["Sc", "9d", 0.5, 0, 0.5], ["Np", "3b", 0, 0, 0.5], ["S", "6c", 0, 0, 0.2387], ["S", "18h", 0.1585, 0.8415, 0.0927]], "relaxed_in": "r²SCAN", "before_relaxation": {"source": "a calculated one from the Alexandria database", "space_group": "R-3m", "cell": {"a": 7.669, "c": 19.94}, "sites": [["Na", "3a", 0, 0, 0], ["Na", "9e", 0.5, 0, 0], ["Sc", "9d", 0.5, 0, 0.5], ["Np", "3b", 0, 0, 0.5], ["S", "6c", 0, 0, 0.2385], ["S", "18h", 0.1608, 0.8392, 0.0933]]}}, "notes_on_the_results": {"notes": ["Through its 6 S, Na1 shares edges with 6 Na and 6 Sc, and corners with 6 Np. Through its 6 S, Na2 shares edges with 6 Na, 4 Sc and 2 Np, and corners with 6 Sc. Through its 6 S, Sc shares edges with 6 Na, 4 Sc and 2 Np, and corners with 6 Na. Through its 6 S, Np shares edges with 6 Na and 6 Sc, and corners with 6 Na.", "The magnetic order is undecided, since the states that were compared may fill their orbitals differently.", "Spin–orbit coupling changes the gap by at most a third, and on average narrows the direct gaps by under a third of the least one, so the bands are taken not to be inverted by it. Its band edges weren't searched for again with spin–orbit coupling, so its gap with that may be too wide.", "A run with spin–orbit coupling can settle in several states, so it was started both afresh and from the saved density of a run without the coupling. The start from the density gives the values with the coupling, since it ended 228 meV per Np atom below the fresh start, which had no gap, or one under 0.05 eV. These starts can't rule out a still lower state. Each run that read the density was on the DFT code, and its time includes a repeat of the run that saved it."]}, "run_times": {"relaxation_and_ground_state": ["The learned potential PET-OMat, first guess at the structure, which DFT may not use (16 atoms): 9 s on 4 vCPUs (Intel Xeon).", "r²SCAN single point (16 atoms, 3×3×3 k-mesh, spin-polarised): 61 s on 4 vCPUs (Intel Xeon).", "r²SCAN single point, 11 runs (spin-polarised): from 19 s (16 atoms, 5×5×5 k-mesh, light settings) to 2.7 min (32 atoms, 100 k-points, light settings) on 16 vCPUs (Intel Xeon), summing to 13 min.", "r²SCAN relaxation, 4 runs (spin-polarised): from 50 s (32 atoms, 32 k-points, 2 steps) to 11 min (32 atoms, 30 k-points, 4 steps) on 16 vCPUs (Intel Xeon), summing to 18 min.", "r²SCAN single point with band energies, 3 runs (32 atoms, spin-polarised): from 49 s (64 k-points, bands at 3 k-points) to 1.8 min (64 k-points, bands at 39 k-points) on 16 vCPUs (Intel Xeon), summing to 3.5 min.", "r²SCAN+SOC single point with band energies, 2 runs (32 atoms, 25 k-points, bands at 9 k-points): 4.2 to 4.8 min each on 16 vCPUs (Intel Xeon).", "Together these used 12 vCPU-hours."]}}